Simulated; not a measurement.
{"formula": "Cs3Tb2YTe6", "space_group": "C2/m", "property": "band gap", "method": {"name": "HSE06, without phonons or spin–orbit coupling, but for the values that name the coupling", "program": "our DFT code", "known_error": "In our tests on six semiconductors with 4f electrons in the core, HSE06's gap was narrower than the measured one, mostly an edge of absorption, by 0.35 eV on average and by up to 0.6."}, "notes": ["HSE06's band edges were sought on its k-mesh, at points where the ground state's bands lie at or near their edges, and where its own levels pointed to a narrower gap. So a place that symmetry doesn't fix is usually taken from those bands, and is only rough.", "Real 4f levels can lie within the gap, and absorb light below it.", "Coordinates of k are in the reciprocal axes of the conventional cell.", "The remaining notes are on the crystal's structure and ground state.", "Tb is calculated as trivalent, with its 4f electrons held in the core, so their moment and levels are left out. Its PAW file is pslibrary's, regenerated with an added f projector that was set by agreement with VASP.", "The ground state's values with spin–orbit coupling are our DFT code's without it, plus the changes that VASP finds in r²SCAN, since our DFT code can't add it with our PAW files that hold 4f electrons in the core."], "caution": "The crystal's structure or ground state is in some doubt; see the notes after the results.", "values": {"band_gap_eV": 1.9, "gap_type": "indirect", "valence_top_at": "Γ", "conduction_bottom_at": "zone-boundary point k = (0.5, 0.5, −0.5)", "least_direct_gap_eV": 2.54, "least_direct_gap_at": "near k = (0.51, 0.29, −0.46)", "band_gap_with_spin_orbit_eV": 1.6, "least_direct_gap_with_spin_orbit_eV": 2.41}, "structure": {"cell": {"a": 7.805, "b": 13.518, "c": 9.232, "beta": 106.37}, "sites": [["Cs", "2a", 0, 0, 0], ["Cs", "4g", 0, 0.3331, 0], ["Tb", "4h", 0, 0.1666, 0.5], ["Y", "2d", 0, 0.5, 0.5], ["Te", "4i", 0.2311, 0, 0.692], ["Te", "8j", 0.2304, 0.3335, 0.6919]], "relaxed_in": "r²SCAN+rVV10", "starting_structure": "a calculated one from the Alexandria database"}, "ground_state": {"method": "r²SCAN+rVV10", "program": "our DFT code", "energy_above_hull_meV_per_atom": 2, "band_gap_eV": 1.52, "band_gap_with_spin_orbit_eV": 1.22, "magnetic_order_without_4f_moments": "none"}, "repeats": [{"of": "relaxation and ground state", "report": ["VASP relaxed Cs₃Tb₂YTe₆ again in r²SCAN+rVV10, from our DFT code's structure but with its own starting spins, with VASP's own PAW files and energies of the elements. Our DFT code's values are in brackets.", "It has space group C2/m, with a = 7.816 Å (7.805 Å), b = 13.538 Å (13.518 Å), c = 9.242 Å (9.232 Å), β = 106.37° (106.37°).", "Formation energy: −1.669 eV per atom (−1.670).", "Volume: 39.10 Å³ per atom (38.94).", "Gap in HSE06: 1.88 eV (1.90).", "Gap in r²SCAN+rVV10: 1.54 eV (1.52).", "For the gap, VASP ran HSE06 on a coarse k-mesh. Its gap is corrected by the change in our DFT code's from that mesh to the ground state's, which is +0.01 eV.", "VASP holds the 4f electrons of Tb in the core too. The f projector that our DFT code uses there was set by agreement with VASP, so this repeat isn't wholly independent."], "run_times": {"this_calculation": ["The learned potential PET-OMat, finite-difference Hessian to precondition DFT's relaxation, 2 runs (12 atoms): 7 to 9 s each on 4 vCPUs (Intel Xeon).", "Our DFT code, HSE06 single point with band energies (12 atoms, 5 k-points, bands at 3 k-points): 82 s on 16 vCPUs (Intel Xeon)."]}}], "notes_on_the_results": {"notes": ["The gap with spin–orbit coupling is HSE06's, less the 0.30 eV that the coupling takes from the gap in VASP's r²SCAN on this structure. That is only an estimate, and may be too wide, since VASP's band edges weren't searched for. The least direct gap with it is estimated in the same way. The coupling can't be added in our DFT code, since our PAW files with 4f electrons in the core are only scalar-relativistic.", "The remaining notes are on the crystal's structure and ground state.", "The ground state's band edges weren't searched for again with spin–orbit coupling, so its gap with that may be too wide."]}, "run_times": {"this_property": ["Our DFT code, HSE06 single point with band energies (12 atoms, 3×3×3 k-mesh, bands at 6 k-points): 6.2 min on 16 vCPUs (Intel Xeon)."]}}